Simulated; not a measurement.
{"formula": "Li2NiO2", "space_group": "Immm", "property": "Seebeck coefficient against doping and temperature", "of": {"carriers": "holes"}, "method": {"name": "Boltzmann equation at a constant relaxation time, on r²SCAN+U's bands with spin–orbit coupling", "program": "The DFT code and BoltzTraP2 26.3.1", "known_error": "In our only tests with gaps over 1 eV in r²SCAN, on three oxides and TiCoSb, whose gaps reach 2.2 eV, it fell short of all 14 measured coefficients, typically by a third."}, "notes": ["BoltzTraP2 interpolated the bands from 374 k-points that symmetry leaves distinct, and misses further points near the edges by about 1 meV.", "Each mass is that of one parabolic band with as many holes and the same conductivity or Seebeck coefficient.", "The values without an axis are for grains of all orientations side by side.", "While one sign of carrier conducts, the coefficient depends on how the relaxation time changes with energy, and not on its length. The second set of values has scattering in proportion to the density of states, which in doped crystals missed measurements by more, nearly always falling short, and sometimes had the wrong sign.", "Doping only moves the Fermi level in the static crystal's bands, which is crude at 10²¹ per cm³. Phonon drag and polarons are left out, and whether the crystal can be so doped or so heated isn't calculated.", "The remaining notes are on the crystal's structure and ground state.", "A real form can lie above another if it is made at high pressure or temperature. DFT can also misrank two forms, as r²SCAN puts rutile above anatase, and hcp Co above bcc.", "In a compound of low-spin Fe, Co or Ni without moments, the gap in r²SCAN+U can be too wide as well as too narrow."], "caution": "Some of these results are doubtful; see the notes after them.", "values": {"net_doping_per_cm3": [1e+18, 1e+19, 1e+20, 1e+21], "seebeck_coefficient_microvolt_per_K": {"300 K": [721, 523, 328, 157], "600 K": [831, 632, 435, 245], "900 K": [881, 683, 485, 289]}, "seebeck_coefficient_with_scattering_by_density_of_states_microvolt_per_K": {"300 K": [659, 461, 265, 86], "600 K": [757, 559, 361, 176], "900 K": [822, 624, 426, 235]}, "seebeck_coefficient_by_axis_microvolt_per_K": {"a": {"300 K": [736, 538, 342, 175], "600 K": [852, 653, 456, 264], "900 K": [896, 698, 500, 303]}, "b": {"300 K": [804, 606, 409, 224], "600 K": [871, 673, 474, 274], "900 K": [910, 712, 514, 315]}, "c": {"300 K": [697, 499, 302, 122], "600 K": [786, 587, 390, 199], "900 K": [836, 637, 439, 245]}}, "conductivity_over_relaxation_time_1e18_per_ohm_m_s": {"300 K": [0.0093, 0.093, 0.93, 8.8], "600 K": [0.0081, 0.081, 0.81, 7.8], "900 K": [0.0072, 0.072, 0.72, 7.0]}, "conductivity_over_relaxation_time_by_axis_1e18_per_ohm_m_s": {"a": {"300 K": [0.014, 0.14, 1.4, 14], "600 K": [0.014, 0.14, 1.4, 14], "900 K": [0.014, 0.14, 1.4, 14]}, "b": {"300 K": [0.0012, 0.012, 0.12, 1.6], "600 K": [0.0017, 0.017, 0.17, 1.8], "900 K": [0.0018, 0.018, 0.18, 1.8]}, "c": {"300 K": [0.013, 0.13, 1.2, 10], "600 K": [0.0082, 0.082, 0.81, 7.2], "900 K": [0.0058, 0.058, 0.58, 5.4]}}, "fermi_level_below_the_valence_band_top_eV": {"300 K": [-0.15, -0.09, -0.03, 0.05], "600 K": [-0.37, -0.25, -0.13, 0.0], "900 K": [-0.61, -0.43, -0.25, -0.06]}, "conductivity_mass_in_electron_masses": {"300 K": [3.0, 3.0, 3.0, 3.2], "600 K": [3.5, 3.5, 3.5, 3.6], "900 K": [3.9, 3.9, 3.9, 4.0]}, "seebeck_mass_in_electron_masses": {"300 K": [5.8, 5.8, 5.9, 6.5], "600 K": [6.8, 6.8, 6.8, 7.0], "900 K": [6.7, 6.7, 6.7, 6.7]}, "highest_power_factor_over_relaxation_time_1e10_W_per_m_K2_s": {"300 K": 22, "600 K": 47, "900 K": 59}, "doping_at_that_power_factor_per_cm3": {"300 K": 1e+21, "600 K": 1e+21, "900 K": 1e+21}, "seebeck_coefficient_at_that_power_factor_microvolt_per_K": {"300 K": 157, "600 K": 245, "900 K": 289}, "gap_of_these_bands_eV": 2.15}, "structure": {"cell": {"a": 2.769, "b": 3.738, "c": 8.918}, "sites": [["Li", "4i", 0, 0, 0.2995], ["Ni", "2a", 0, 0, 0], ["O", "4j", 0.5, 0, 0.1423]], "relaxed_in": "r²SCAN+U (U = 2.4 eV on Ni)", "starting_structure": "a measured one from the Crystallography Open Database"}, "ground_state": {"method": "r²SCAN+U", "program": "dft", "energy_above_hull_meV_per_atom": 56, "magnetic_order": "none"}, "notes_on_the_results": {"notes": ["The bands have a gap of 2.15 eV, against a gap of 2.15 eV without spin–orbit coupling.", "Within 0.3 eV of their top, the valence bands have maxima at the zone-boundary point k = (0, 0, 1) (one valley) and at the zone-boundary point k = (0.5, 0.5, 0) (2 valleys, 0.09 eV lower). Here k is in the reciprocal axes of the conventional cell. Valleys with a barrier of under 15 meV between them count as one.", "The highest power factor is sought among the dopings of 10¹⁷ to 10²¹ per cm³ that give the coefficient the carriers' own sign, and leave the Fermi level within 0.5 eV of the gap. At 300, 600 and 900 K it is still rising at one of those limits.", "The remaining notes are on the crystal's structure and ground state.", "The crystal lies 56 meV per atom above another structure of this formula, one from the Materials Project in space group P-3m1."]}, "run_times": {"this_property": ["r²SCAN+U+SOC single point with band energies, 2 runs (5 atoms, 200 k-points): 7 s (bands at 166 k-points) and 8 s (bands at 248 k-points) on 16 vCPUs (AMD EPYC).", "BoltzTraP2, band interpolation and Boltzmann transport (5 atoms, 4 bands, 374 irreducible k-points): 8 s on 4 vCPUs (AMD EPYC).", "BoltzTraP2, band interpolation and search for valleys (5 atoms, 4 bands, 374 irreducible k-points): 5 s on 4 vCPUs (AMD EPYC).", "Together these used 4.9 vCPU-minutes."]}}